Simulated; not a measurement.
{"formula": "SmAsO4", "space_group": "I4_1/a", "property": "dielectric response", "method": {"name": "r²SCAN perturbation theory, at 0 K", "program": "our DFT code", "known_error": "In our tests against measurements, in r²SCAN, electronic permittivities of main-group and closed-shell compounds were typically 4% too high (65 crystals), and static ones under 20 were 4% off (85, mostly measured at room temperature); in oxides with 4f in the core, three electronic ones were within 7% and four static ones under 30 were 1 to 22% off."}, "notes": ["The indices and the reflectance, at normal incidence, hold well below the gap and above the vibrations, and the polarisability is by Clausius and Mossotti's relation. A single permittivity is a mean over directions, and the single index and the reflectance follow from the mean electronic permittivity. The principal indices are listed lowest first, and the birefringence is their spread.", "Tensors have x along a and y in the plane of a and b, and a Born tensor is that of the atom at its site's listed position, with a row for each direction of the field.", "The listed frequencies are harmonic, at Γ and transverse, with each degenerate set given once. Stability away from Γ wasn't calculated.", "The remaining notes are on the crystal's structure and ground state.", "Sm is calculated as trivalent, with its 4f electrons held in the core, so their moment and levels are left out. Its PAW file is pslibrary's, regenerated with an added f projector that was set by agreement with VASP.", "Sm's empty 4f level may really lie below the conduction band, and narrow the gap.", "The gap in r²SCAN is usually too narrow, unless a real 4f level lies inside it."], "values": {"static_permittivity": 12.1, "electronic_permittivity": 3.71, "ionic_permittivity": 8.43, "refractive_index": 1.93, "principal_refractive_indices": [1.906, 1.937, 1.937], "birefringence": 0.032, "reflectance_below_the_gap": 0.1, "electronic_polarisability_Å3_per_formula_unit": 8.35, "static_permittivity_tensor": [[13.1, 0, 0], [0, 13.1, 0], [0, 0, 10.2]], "electronic_permittivity_tensor": [[3.75, 0, 0], [0, 3.75, 0], [0, 0, 3.63]], "born_charges_e": [{"site": "Sm", "mean": 4.14, "tensor": [[4.16, -0.05, 0], [0.05, 4.16, 0], [0, 0, 4.1]]}, {"site": "As", "mean": 3.95, "tensor": [[4.07, 0.09, 0], [-0.09, 4.07, 0], [0, 0, 3.7]]}, {"site": "O", "mean": -2.02, "tensor": [[-1.89, 0.51, 0.01], [0.53, -2.22, 0.5], [-0.05, 0.54, -1.95]]}], "infrared_active_frequencies_cm-1": [159, 180, 247, 310, 394, 479, 768, 783], "permittivity_that_each_adds": [4.15, 0.99, 0.43, 0.71, 1.04, 0.28, 0.22, 0.61], "other_optical_frequencies_cm-1": [122, 138, 191, 215, 244, 299, 310, 359, 387, 446, 477, 492, 788, 795, 824, 832], "highest_polar_longitudinal_frequency_cm-1": 891}, "measured": ["Measured on SmAsO4 (I41/amd): highest zone-centre phonon 879 cm⁻¹ (polarised Raman)."], "structure": {"origin_choice": 2, "cell": {"a": 5.071, "c": 11.456}, "sites": [["Sm", "4a", 0, 0.25, 0.125], ["As", "4b", 0, 0.25, 0.625], ["O", "16f", 0.1395, 0.0023, 0.703]], "relaxed_in": "r²SCAN", "starting_structure": "a calculated one from the Materials Project"}, "ground_state": {"method": "r²SCAN", "program": "our DFT code", "energy_above_hull_meV_per_atom": 0, "magnetic_order_without_4f_moments": "none"}, "notes_on_the_results": {"notes": ["Of the 8.43 that the ions add to the mean permittivity, 4.15 comes from the vibration at 159 cm⁻¹ (kinetic energy 64% O and 29% Sm), 1.04 from that at 394 cm⁻¹ (76% O and 24% As) and 0.99 from that at 180 cm⁻¹ (47% Sm, 36% As and 17% O). The polar vibrations' mean frequency, weighted by what each adds and taken over inverse squares, is 197 cm⁻¹.", "The lowest optical vibration's kinetic energy is 88% Sm, and the highest one's 100% O.", "The structure's symmetry forbids piezoelectricity."]}, "run_times": {"this_property": ["Our DFT code, r²SCAN DFPT Γ-point phonons, permittivity and Born charges with their ground state (12 atoms, 75 k-points, 144-point k-mesh for the field's response in a reduced basis, 384-point k-mesh for the sum of the electric susceptibility): 4.4 min on 16 vCPUs (Intel Xeon)."]}}